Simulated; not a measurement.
{"formula": "C6H16CoN10O8", "space_group": "P-1", "property": "band gap and magnetic moments under pressure", "method": {"name": "r²SCAN+rVV10, from cells of slightly less and more volume with the shape and atoms relaxed, at 0 K", "program": "dft", "known_error": "In our tests of r²SCAN on nine mostly stiff crystals without moments, the gap's dE/d ln V was on average 1.0 eV from the measured one and its dE/dP 7 meV per GPa, though a soft crystal's error per GPa can be many times that, and those tests say nothing of a magnet's slopes."}, "notes": ["Its molecules, chains or layers are only weakly bound to one another, so the modulus, and any slope per GPa, is rough.", "The remaining notes are on the crystal's structure and ground state.", "Without a U, the gap in r²SCAN+rVV10 of a compound with moments on an open d shell can be several times too narrow.", "r²SCAN+rVV10 can choose the wrong magnetic order, or give one to a crystal that really has none."], "caution": "Some of these results are doubtful; see the notes after them.", "structure": {"cell": {"a": 5.994, "b": 6.334, "c": 9.281, "alpha": 80.98, "beta": 85.09, "gamma": 77.44}, "sites": [["Co", "1a", 0, 0, 0], ["C", "2i", 0.2729, 0.2817, 0.4542], ["C", "2i", 0.4255, 0.4176, 0.2064], ["C", "2i", 0.4316, 0.7917, 0.8429], ["O", "2i", 0.1171, 0.9002, 0.2094], ["O", "2i", 0.1968, 0.2465, 0.9508], ["O", "2i", 0.2688, 0.7657, 0.9328], ["O", "2i", 0.4829, 0.9732, 0.7924], ["N", "2i", 0.0276, 0.3922, 0.282], ["N", "2i", 0.0719, 0.2364, 0.5079], ["N", "2i", 0.0721, 0.6916, 0.6021], ["N", "2i", 0.2472, 0.3776, 0.3145], ["N", "2i", 0.4652, 0.2486, 0.5247], ["H", "2i", 0.0359, 0.8719, 0.305], ["H", "2i", 0.1169, 0.377, 0.8908], ["H", "2i", 0.2478, 0.9639, 0.2215], ["H", "2i", 0.3164, 0.1712, 0.8857], ["H", "2i", 0.3483, 0.5245, 0.1118], ["H", "2i", 0.3859, 0.73, 0.5321], ["H", "2i", 0.4759, 0.1388, 0.6177], ["H", "2i", 0.4619, 0.4975, 0.7488]], "relaxed_in": "r²SCAN+rVV10", "starting_structure": "a measured one from the Crystallography Open Database"}, "values": {"gap_slope_with_pressure_meV_per_GPa": -10.9, "gap_slope_with_log_volume_eV": 0.24, "least_direct_gap_slope_with_log_volume_eV": 0.21, "log_moment_slope_with_log_volume": 0.0, "hydrostatic_bulk_modulus_GPa": 22.3}, "ground_state": {"method": "r²SCAN+rVV10", "program": "dft", "energy_above_hull_meV_per_atom": 172, "band_gap_eV": 1.92, "magnetic_order": "ferromagnetic", "kind_of_order_is_decided_in_this_method": false}, "notes_on_the_results": {"notes": ["With 2% less and more volume (steps of 0.02 in ln V), and the shape and atoms relaxed, in the same magnetic order, the pressure changes by +0.48 and −0.41 GPa, which is a bulk modulus of 22.3 GPa. Each 1% of volume changes a by 0.25%, b by 0.58% and c by 0.36%, and the angles too.", "The r²SCAN+rVV10 gap changes by −5 meV when squeezed and by +5 meV when stretched, so dE/d ln V is 0.24 eV and dE/dP is −10.9 meV per GPa.", "The least direct gap changes by −4 meV when squeezed and by +4 meV when stretched, so its dE/d ln V is 0.21 eV and its dE/dP is −9.3 meV per GPa.", "The integral of the spin density's size, which is 0.08 μB per atom, changes by +0.01% when squeezed and by −0.01% when stretched, so d ln m/d ln V is 0.00. The net moment doesn't change.", "A slope of under 1 eV in the volume is within the method's error, so even its sign is unsure.", "The remaining notes are on the crystal's structure and ground state.", "Its volume ends 6% smaller than in the measured structure from which it began. The calculation leaves out thermal and zero-point expansion.", "The magnetic order is undecided, since the lowest states are too close to rank with confidence."]}, "run_times": {"this_property": ["r²SCAN+rVV10 relaxation in a fixed cell, 9 runs (41 atoms, 120 k-points, spin-polarised): from 26 s (1 step) to 6.3 min (10 steps) on 16 vCPUs, summing to 32 min.", "r²SCAN+rVV10 single point with band energies, 3 runs (41 atoms, 120 k-points, spin-polarised): from 24 s to 56 s (both of those: bands at 70 k-points) on 16 vCPUs, summing to 2.2 min.", "Together these used 9.2 vCPU-hours."]}}